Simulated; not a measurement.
{"formula": "MoPd3", "space_group": "I4/mmm", "property": "plasma frequency and Fermi velocity", "method": {"name": "r²SCAN", "program": "The DFT code and BoltzTraP2 26.3.1", "known_error": "In our tests on 28 metals, its plasma frequencies missed the measured ones by 13% in the median and were mostly too high, most of all in the magnets Fe and FeSn, at 1.7 and 2.6 times the measured."}, "notes": ["BoltzTraP2 interpolated the bands from 301 irreducible k-points. The sums over the Fermi surface are at 300 K, without spin–orbit coupling. The plasma frequency is Drude's, unscreened. All electrons are taken to have one mean free path λ, which isn't calculated. Correlations that make electrons heavier are left out.", "These are the figures of the magnetic order that is given, and can change much with that order."], "caution": "The crystal's structure or ground state is in some doubt; see the notes after the results.", "values": {"plasma_frequency_eV": 5.05, "rms_fermi_velocity_1e5_m_per_s": 4.67, "resistivity_times_mean_free_path_1e-16_ohm_m2": 9.53, "lowest_plasma_frequency_eV": 3.1, "highest_plasma_frequency_eV": 5.78, "resistivity_times_mean_free_path_along_best_axis_1e-16_ohm_m2": 7.4, "resistivity_times_mean_free_path_along_worst_axis_1e-16_ohm_m2": 22.4, "spin_polarisation_of_current_percent": 10}, "structure": {"cell": {"a": 3.856, "c": 7.969}, "sites": [["Mo", "2a", 0, 0, 0], ["Pd", "2b", 0, 0, 0.5], ["Pd", "4d", 0, 0.5, 0.25]], "relaxed_in": "r²SCAN", "starting_structure": "a calculated one from the Alexandria database"}, "ground_state": {"method": "r²SCAN", "program": "dft", "energy_above_hull_meV_per_atom": 55, "magnetic_order": "ferromagnetic"}, "notes_on_the_results": {"notes": ["The plasma frequency is 5.78 eV in the ab plane and 3.10 along c, with a root mean square of 5.05.", "The resistivity times λ is 7.40 × 10⁻¹⁶ Ω m² in the ab plane and 22.4 along c, with a harmonic mean of 9.53.", "The mean plasma frequency is 3.74 eV for the majority spin and 3.39 eV for the minority spin, which add in squares. In these sums the two spins have 0.38 and 0.29 states per eV and atom, with root-mean-square velocities of 4.59 and 4.77 × 10⁵ m/s. With one relaxation time, the current's spin polarisation is 10%, in favour of the majority spin.", "The remaining notes are on the crystal's structure and ground state.", "Another structure of this formula, one built by analogy with a form of MoNi₃, in space group Pmmn, lies 15 meV per atom below the crystal.", "DFT often gives a metal weak moments that the real one lacks, so this one's may not be real."]}, "run_times": {"this_property": ["r²SCAN single point with band energies (4 atoms, 3,456 k-points, bands at 114 k-points, spin-polarised): 42 s on 4 vCPUs (Intel Xeon).", "r²SCAN single point with band energies, 2 runs (4 atoms, 3,456 k-points, spin-polarised): 7 s (bands at 320 k-points) and 22 s (bands at 301 k-points) on 16 vCPUs.", "BoltzTraP2, band interpolation and Boltzmann transport, 2 runs (4 atoms, 9 bands): 11 s (114 irreducible k-points) and 11 s (301 irreducible k-points) on 4 vCPUs (AMD EPYC).", "Together these used 12 vCPU-minutes."]}}